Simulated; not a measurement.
{"formula": "Li2CaNpSe4", "space_group": "P2/m", "property": "altermagnetism and spin splitting", "method": {"name": "r²SCAN", "program": "dft", "known_error": "Its classing of a given order agreed with a second analysis for all 137 antiferromagnets in our tests, so it is as sure as the calculated order and structure."}, "notes": ["The values leave out spin–orbit coupling.", "The remaining notes are on the crystal's structure and ground state.", "A partly filled 5f shell has several states in r²SCAN, and a calculation can end in one that is up to 0.1 eV per atom above the lowest, with another gap and another ranking of the magnetic orders.", "The moments on neptunium are the spins alone, without the orbital moment, which opposes the spin and is usually as large or larger. The real moments on neptunium, and their order, may be quite different, or they may vanish.", "r²SCAN puts the filled 5f levels of neptunium too high and the empty ones too low, so the real gap may be much wider than r²SCAN's.", "With spin–orbit coupling a gap in r²SCAN is usually too narrow, so it needn't be nearer the real one than the gap without.", "r²SCAN can choose the wrong magnetic order, or give one to a crystal that really has none."], "values": {"is_altermagnet": false, "largest_spin_moment_within_a_sphere_μB": 3.06}, "structure": {"cell": {"a": 6.864, "b": 4.129, "c": 7.107, "beta": 109.56}, "sites": [["Li", "1a", 0, 0, 0], ["Li", "1f", 0, 0.5, 0.5], ["Ca", "1e", 0.5, 0.5, 0], ["Np", "1g", 0.5, 0, 0.5], ["Se", "2m", 0.2493, 0, 0.7375], ["Se", "2n", 0.2464, 0.5, 0.2581]], "relaxed_in": "r²SCAN", "starting_structure": "a calculated one from the Alexandria database"}, "ground_state": {"method": "r²SCAN", "program": "dft", "energy_above_hull_meV_per_atom": 14, "magnetic_order": "antiferromagnetic"}, "notes_on_the_results": {"notes": ["In the calculated order, spins are parallel out to 4.13 Å, and opposed in all of the Np–Np pairs at 6.86 Å and in all at 7.11 Å. The real crystal's pattern can be another.", "It isn't an altermagnet, since a translation takes one spin's atoms to the other's, which makes the two spins' bands the same at every k-point. None of the orders that were searched is one."]}}